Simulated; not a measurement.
{"formula": "TaNbCrFe", "space_group": "P4mm", "property": "magnetic ground state among collinear orders", "method": {"name": "r²SCAN", "program": "dft", "known_error": "On metals of V to Ni other than oxides and halides in our tests, it told rightly whether a magnet has a net moment or is an antiferromagnet in 82 of 96, made strong magnets' net moments 14% too large on average, and gave moments to 13 of 22 that have no magnetic order. Its competing phases and elements may have used any of our builds. Put on one zero, their energies agreed within 0.13 meV per atom in nine of ten, but about one magnetic run in fifty ended in another state."}, "notes": ["The moments are spins alone, and a site's is that within a sphere whose radius is about 0.4 of its atom's shortest bond.", "The values with spin–orbit coupling rest on a further run, with no atom moved and the spins started along c. All the others leave it out.", "The polarisation is averaged over about 0.1 eV.", "Moments that are too large can reverse the polarisation's sign, as they do in iron.", "r²SCAN puts the magnetic metals Cr, Fe and Co too low in energy beside many of their compounds, so one that has been made can seem unstable, most of all where that element is among its competing phases.", "In our tests r²SCAN made most magnetic metals' net moments too large, a few by over half. A weak moment can be several times too large, and even a large one may not be real."], "caution": "Some of these results are doubtful; see the notes after them.", "structure": {"cell": {"a": 3.089, "c": 6.104}, "sites": [["Ta", "1a", 0, 0, 0], ["Nb", "1a", 0, 0, 0.4988], ["Cr", "1b", 0.5, 0.5, 0.2495], ["Fe", "1b", 0.5, 0.5, 0.7508]], "relaxed_in": "r²SCAN", "starting_structure": "a calculated one from the Alexandria database"}, "values": {"magnetic_order": "ferromagnetic", "kind_of_order_is_decided_in_this_method": true, "net_moment_μB_per_formula_unit": 1.06, "magnetisation_T": 0.21, "site_moments_μB": {"Ta": -0.28, "Nb": -0.33, "Cr": 0.45, "Fe": 1.68}, "spin_polarisation_at_fermi_level_percent": 6, "with_spin_orbit": {"sizes_of_spin_moments_μB": {"Ta": 0.27, "Nb": 0.33, "Cr": 0.45, "Fe": 1.68}, "net_spin_moment_μB_per_formula_unit": 1.07}, "without_it_on_the_same_k_points": {"sizes_of_spin_moments_μB": {"Ta": 0.28, "Nb": 0.33, "Cr": 0.45, "Fe": 1.68}, "net_spin_moment_μB_per_formula_unit": 1.05}, "list_of_orders": [{"order": "parallel spins", "energy_meV_per_magnetic_atom": 0}, {"order": "Cr opposed to Fe (spins opposed in all of the Cr–Fe pairs at 3.05 Å, all at 3.06 Å, none of the Cr–Cr pairs at 3.09 Å and none of the Fe–Fe pairs at 3.09 Å) (0.8 μB on Cr)", "energy_meV_per_magnetic_atom": 4.8}, {"order": "spins opposed in none of the Cr–Fe pairs at 3.05 Å, all at 3.06 Å, none of the Cr–Cr pairs at 3.09 Å and none of the Fe–Fe pairs at 3.09 Å", "energy_meV_per_magnetic_atom": 13.6}]}, "ground_state": {"method": "r²SCAN", "program": "dft", "energy_above_hull_meV_per_atom": 95}, "notes_on_the_results": {"notes": ["By their coarse meshes of k-points, the list's energies can be several meV off.", "The opposed moments on Ta and Nb are too small to count in the order's name, and over 0.5 μB they would make it ferrimagnetic.", "This is the lowest state found from 19 collinear starts. The list's distances and energies, per Fe, are from rougher runs with fewer k-points, on the structure relaxed from parallel spins. With the two compared states relaxed and with the full k-points, the best other state lies 5.9 meV per Fe higher. The list leaves out further states, from +16.4 up."]}}